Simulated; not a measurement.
{"material": "Cu(111) on LaAlO₃(11−20) (rhombohedral perovskite structure)", "family": "metal films on oxides and halides", "design": {"metal": "Cu(111)", "substrate": "LaAlO3(11-20)"}, "interface": "Cu(111) on LaAlO₃(11−20) (rhombohedral perovskite structure)", "metal_structure": "fcc", "model": "A clean film on a clean face, at 0 K. It is strained to a common cell with at least six of its atoms to a layer, and never to a smaller one or a multiple of that, even where the two lattices match, so it usually meets the face at many different sites. The work of adhesion is the work to part them, or twice the metal's surface energy if that is less. The contact angle follows from it by the Young–Dupré equation.", "method": "r²SCAN+rVV10 with PAW at 450 eV, in the DFT code. The learned potential PET-MAD searched for the face's reconstruction and the film's placing, and DFT relaxed the lowest that it found, with the ceramic's lower half held and the film's outer layers rigid. There is no dipole correction. Each material's crystal and surface energy, and an insulator's band edges, were calculated once beforehand, and aren't among this design's timed runs.", "check_against_measurements": {"summary": "The work of adhesion was compared with published wetting, mostly read at second hand (Harding 1970, Ogino 1973, Li 1992, Gladkikh 2015, and others). Nearly all is of liquid drops, whose works were divided by 0.78, the median ratio of the liquids' measured tensions to the calculated surface energies. On 46 pairs, changes were 0.73 J/m² off, against 0.84 for predicting none, but changes of substrate alone were no better than predicting none, and Fe, Co and Ni on silica came out about 1 J/m² too low. So the least change is supported only for a change of metal. A single contact angle, fitted to all pairs, does better, at 0.60. Pairs that reacted in the laboratory were left out, though some are allowed here, such as Ti on MgO. The angle was not scored, and the height and the barrier are unchecked. Three pairs that were found later, on Y₂O₃ and BaTiO₃, were missed by 0.4 to 0.6 J/m², and leave those figures nearly as they are. Only 16 of the listed crystals were compared, so the rest are unchecked, as are films of Sb, Bi and compounds.", "properties": {"work of adhesion": {"bar": "missed, with an error in a change of 0.73 J/m² where at most 0.45 was allowed, and 73% of signs right where 80% were needed", "least_change_taken_as_resolved": "0.8 J/m²"}}, "failed": {"a work of adhesion's change between two substrates": "an error in a change of 0.68 J/m², against a bar of 0.45 and 0.60 for predicting no change"}}, "work_of_adhesion_J_per_m2": 1.1, "work_to_part_J_per_m2": 1.1, "work_to_part_before_sides_relax_J_per_m2": 1.23, "work_to_part_by_PET_MAD_J_per_m2": 0.77, "given_back_as_sides_relax_J_per_m2": {"film": 0.05, "ceramic": 0.08}, "contact_angle_degrees": 114, "metal_surface_energy_J_per_m2": 1.85, "ceramic_surface_energy_mean_of_both_faces_J_per_m2": 1.86, "first_layer_above_highest_ceramic_atom_angstrom": 2.0, "first_layer_to_nearest_ceramic_atom": {"Cu–O": {"least_angstrom": 1.97, "mean_angstrom": 2.76, "film_atoms": 15, "film_atoms_near_the_least": 4, "near_means_within_angstrom": 0.35}, "Cu–La": {"least_angstrom": 3.12, "mean_angstrom": 3.53, "film_atoms": 15, "film_atoms_near_the_least": 7, "near_means_within_angstrom": 0.35}, "Cu–Al": {"least_angstrom": 3.16, "mean_angstrom": 3.65, "film_atoms": 15, "film_atoms_near_the_least": 4, "near_means_within_angstrom": 0.35}}, "in_the_top_angstrom_of_a_cell_of_the_bare_face": "3 O and 2 La", "area_angstrom2": 80.8, "film_principal_strains": [0.0499, -0.0652], "angle_as_laid_between_film_shortest_in_plane_bond_and_face_shortest_repeat_degrees": 25.2, "k_mesh": [4, 3, 1], "electron_barrier_with_HSE06_edges_eV": 1.71, "ceramic_HSE06_gap_on_its_mesh_eV": 5.29, "barrier_range_over_the_middle_atoms_eV": 0.31, "barrier_definition": "The bulk's HSE06 conduction edge, lined up on the electrostatic potential at the slab's middle atoms, less the slab's r²SCAN+rVV10 Fermi level. The range is the span of those atoms' line-ups. That span is between single sites of a thin, relaxed slab, and isn't the mean's error. In 173 test designs the innermost atoms alone moved the mean by at most about 0.25 eV.", "bulk_HSE06_and_r2SCAN_edges_seconds_on_16_CPUs": 36, "crystals": ["LaAlO₃ is indexed in R-3c, with a = 5.353 Å, c = 13.077 Å, as DFT relaxed it. It started from the Crystallography Open Database's entry 1521190, which PET-MAD relaxed first."], "structure_relaxed_by_PET_MAD": {"cell_angstrom": [[-7.564, 0.0, 0.0], [0.027, -10.687, 0.0], [0.0, 0.0, 29.309]], "elements": ["O", "O", "O", "O", "O", "O", "La", "La", "La", "La", "Al", "Al", "Al", "Al", "O", "O", "O", "O", "O", "O", "O", "O", "O", "O", "O", "O", "La", "La", "La", "La", "Al", "Al", "Al", "Al", "O", "O", "O", "O", "O", "O", "O", "O", "O", "O", "O", "O", "La", "La", "La", "La", "Al", "Al", "Al", "Al", "O", "O", "O", "O", "O", "O", "O", "O", "O", "O", "O", "O", "La", "La", "La", "La", "Al", "Al", "Al", "Al", "O", "O", "O", "O", "O", "O", "Cu", "Cu", "Cu", "Cu", "Cu", "Cu", "Cu", "Cu", "Cu", "Cu", "Cu", "Cu", "Cu", "Cu", "Cu", "Cu", "Cu", "Cu", "Cu", "Cu", "Cu", "Cu", "Cu", "Cu", "Cu", "Cu", "Cu", "Cu", "Cu", "Cu", "Cu", "Cu", "Cu", "Cu", "Cu", "Cu", "Cu", "Cu", "Cu", "Cu", "Cu", "Cu", "Cu", "Cu", "Cu", "Cu", "Cu", "Cu", "Cu", "Cu", "Cu", "Cu", "Cu", "Cu", "Cu", "Cu", "Cu", "Cu", "Cu", "Cu"], "positions_angstrom": [[-3.793, -3.673, 5.5], [-3.779, -9.016, 5.5], [-7.539, -1.675, 5.5], [-7.526, -7.019, 5.5], [-1.891, -0.002, 6.412], [-1.878, -5.346, 6.412], [-1.884, -2.674, 6.418], [-1.871, -8.017, 6.418], [-5.666, -2.674, 6.457], [-5.652, -8.018, 6.457], [-0.005, -5.563, 6.594], [-0.018, -0.22, 6.594], [-3.751, -5.128, 6.594], [-3.737, -10.471, 6.594], [-5.66, -5.345, 6.539], [-5.673, -0.001, 6.539], [-3.727, -1.433, 7.615], [-3.713, -6.776, 7.615], [-0.043, -3.914, 7.616], [-0.029, -9.258, 7.616], [-0.064, -1.2, 8.091], [-0.05, -6.543, 8.091], [-3.705, -4.147, 8.091], [-3.692, -9.49, 8.091], [-5.666, -2.672, 9.063], [-5.653, -8.016, 9.063], [-5.66, -5.345, 9.209], [-5.673, -0.001, 9.209], [-1.877, -5.345, 9.22], [-1.891, -0.001, 9.22], [-3.788, -2.667, 9.187], [-3.774, -8.01, 9.187], [-7.544, -2.679, 9.187], [-7.531, -8.022, 9.187], [-1.884, -2.672, 9.292], [-1.871, -8.016, 9.292], [-7.448, -4.082, 10.464], [-7.434, -9.426, 10.464], [-3.884, -1.261, 10.464], [-3.871, -6.605, 10.464], [-7.454, -1.411, 10.614], [-7.441, -6.754, 10.614], [-3.878, -3.933, 10.614], [-3.864, -9.277, 10.614], [-1.89, -0.003, 11.798], [-1.877, -5.34, 11.797], [-1.884, -2.672, 11.844], [-1.871, -8.015, 11.834], [-5.666, -2.67, 11.847], [-5.653, -8.013, 11.834], [-7.538, -5.335, 11.89], [-7.551, 0.005, 11.884], [-3.778, -5.348, 11.884], [-3.764, -10.696, 11.888], [-5.658, -5.341, 12.015], [-5.672, -0.007, 12.015], [-3.71, -1.479, 13.016], [-3.701, -6.815, 13.004], [-0.052, -3.866, 13.022], [-0.035, -9.214, 13.003], [-3.72, -4.15, 13.485], [-3.707, -9.498, 13.475], [-0.043, -1.196, 13.486], [-0.03, -6.532, 13.474], [-5.661, -2.671, 14.49], [-5.649, -8.012, 14.45], [-5.648, -5.35, 14.601], [-5.677, 0.011, 14.601], [-1.878, -5.345, 14.669], [-1.883, 0.009, 14.666], [-3.76, -2.534, 14.481], [-3.745, -7.887, 14.45], [0.0, -2.806, 14.486], [0.01, -8.14, 14.448], [-1.882, -2.677, 14.612], [-1.868, -8.018, 14.565], [-7.515, -4.242, 15.624], [-7.51, -9.545, 15.599], [-3.805, -1.092, 15.607], [-3.782, -6.482, 15.604], [-8.091, -13.321, 17.604], [-10.611, -13.392, 17.624], [-9.616, -15.504, 17.775], [-8.573, -17.633, 17.66], [-13.131, -13.36, 17.627], [-12.109, -15.464, 17.681], [-11.116, -17.617, 17.52], [-10.111, -19.771, 17.661], [-9.114, -11.227, 17.773], [-14.668, -15.491, 17.515], [-13.659, -17.64, 17.681], [-12.598, -19.772, 17.672], [-11.612, -11.226, 17.506], [-15.131, -19.788, 17.52], [-14.181, -11.262, 17.69], [-7.786, -11.972, 19.731], [-10.335, -11.975, 19.72], [-9.277, -14.082, 19.71], [-8.249, -16.231, 19.691], [-12.809, -11.947, 19.66], [-11.81, -14.094, 19.7], [-10.825, -16.262, 19.728], [-9.802, -18.364, 19.674], [-8.748, -20.48, 19.696], [-14.335, -14.11, 19.668], [-13.337, -16.237, 19.681], [-12.283, -18.363, 19.674], [-11.298, -20.537, 19.669], [-14.841, -18.405, 19.681], [-13.818, -20.509, 19.693], [-7.473, -10.571, 21.753], [-9.995, -10.571, 21.753], [-8.981, -12.709, 21.753], [-7.967, -14.846, 21.753], [-12.516, -10.571, 21.753], [-11.502, -12.709, 21.753], [-10.488, -14.846, 21.753], [-9.474, -16.984, 21.753], [-8.46, -19.121, 21.753], [-14.023, -12.709, 21.753], [-13.009, -14.846, 21.753], [-11.995, -16.984, 21.753], [-10.981, -19.121, 21.753], [-14.517, -16.984, 21.753], [-13.503, -19.121, 21.753], [-7.802, -13.421, 23.809], [-10.324, -13.421, 23.809], [-9.31, -15.559, 23.809], [-8.296, -17.696, 23.809], [-12.845, -13.421, 23.809], [-11.831, -15.559, 23.809], [-10.817, -17.696, 23.809], [-9.803, -19.833, 23.809], [-8.816, -11.284, 23.809], [-14.352, -15.559, 23.809], [-13.338, -17.696, 23.809], [-12.324, -19.833, 23.809], [-11.338, -11.284, 23.809], [-14.846, -19.833, 23.809], [-13.859, -11.284, 23.809]]}, "structure_relaxed_by_DFT": {"cell_angstrom": [[-7.564, 0.0, 0.0], [0.027, -10.687, 0.0], [0.0, 0.0, 29.309]], "elements": ["O", "O", "O", "O", "O", "O", "La", "La", "La", "La", "Al", "Al", "Al", "Al", "O", "O", "O", "O", "O", "O", "O", "O", "O", "O", "O", "O", "La", "La", "La", "La", "Al", "Al", "Al", "Al", "O", "O", "O", "O", "O", "O", "O", "O", "O", "O", "O", "O", "La", "La", "La", "La", "Al", "Al", "Al", "Al", "O", "O", "O", "O", "O", "O", "O", "O", "O", "O", "O", "O", "La", "La", "La", "La", "Al", "Al", "Al", "Al", "O", "O", "O", "O", "O", "O", "Cu", "Cu", "Cu", "Cu", "Cu", "Cu", "Cu", "Cu", "Cu", "Cu", "Cu", "Cu", "Cu", "Cu", "Cu", "Cu", "Cu", "Cu", "Cu", "Cu", "Cu", "Cu", "Cu", "Cu", "Cu", "Cu", "Cu", "Cu", "Cu", "Cu", "Cu", "Cu", "Cu", "Cu", "Cu", "Cu", "Cu", "Cu", "Cu", "Cu", "Cu", "Cu", "Cu", "Cu", "Cu", "Cu", "Cu", "Cu", "Cu", "Cu", "Cu", "Cu", "Cu", "Cu", "Cu", "Cu", "Cu", "Cu", "Cu", "Cu"], "positions_angstrom": [[-3.793, -3.673, 5.5], [-3.779, -9.016, 5.5], [-7.539, -1.675, 5.5], [-7.526, -7.019, 5.5], [-1.891, -0.002, 6.412], [-1.878, -5.346, 6.412], [-1.884, -2.674, 6.418], [-1.871, -8.017, 6.418], [-5.666, -2.674, 6.457], [-5.652, -8.018, 6.457], [-0.005, -5.563, 6.594], [-0.018, -0.22, 6.594], [-3.751, -5.128, 6.594], [-3.737, -10.471, 6.594], [-5.66, -5.345, 6.539], [-5.673, -0.001, 6.539], [-3.727, -1.433, 7.615], [-3.713, -6.776, 7.615], [-0.043, -3.914, 7.616], [-0.029, -9.258, 7.616], [-0.064, -1.2, 8.091], [-0.05, -6.543, 8.091], [-3.705, -4.147, 8.091], [-3.692, -9.49, 8.091], [-5.666, -2.672, 9.063], [-5.653, -8.016, 9.063], [-5.66, -5.345, 9.209], [-5.673, -0.001, 9.209], [-1.877, -5.345, 9.22], [-1.891, -0.001, 9.22], [-3.788, -2.667, 9.187], [-3.774, -8.01, 9.187], [-7.544, -2.679, 9.187], [-7.531, -8.022, 9.187], [-1.884, -2.672, 9.292], [-1.871, -8.016, 9.292], [-7.448, -4.082, 10.464], [-7.434, -9.426, 10.464], [-3.884, -1.261, 10.464], [-3.871, -6.605, 10.464], [-7.454, -1.411, 10.614], [-7.441, -6.754, 10.614], [-3.878, -3.933, 10.614], [-3.864, -9.277, 10.614], [-1.89, -0.002, 11.783], [-1.876, -5.34, 11.782], [-1.882, -2.673, 11.861], [-1.869, -8.015, 11.852], [-5.664, -2.671, 11.857], [-5.65, -8.015, 11.849], [-7.537, -5.337, 11.893], [-7.551, 0.004, 11.889], [-3.778, -5.347, 11.889], [-3.765, -10.694, 11.892], [-5.658, -5.342, 12.006], [-5.672, -0.002, 12.007], [-3.714, -1.481, 13.008], [-3.7, -6.821, 12.999], [-0.048, -3.866, 13.014], [-0.036, -9.207, 12.996], [-3.72, -4.148, 13.469], [-3.706, -9.492, 13.463], [-0.044, -1.198, 13.468], [-0.033, -6.536, 13.465], [-5.662, -2.67, 14.468], [-5.649, -8.011, 14.448], [-5.648, -5.346, 14.609], [-5.676, 0.004, 14.612], [-1.876, -5.342, 14.683], [-1.884, 0.002, 14.675], [-3.761, -2.534, 14.473], [-3.744, -7.883, 14.451], [0.0, -2.809, 14.476], [0.009, -8.145, 14.449], [-1.882, -2.675, 14.578], [-1.868, -8.016, 14.564], [-7.513, -4.242, 15.608], [-7.51, -9.56, 15.577], [-3.805, -1.091, 15.588], [-3.783, -6.47, 15.586], [-8.09, -13.352, 17.586], [-10.614, -13.423, 17.595], [-9.621, -15.53, 17.76], [-8.576, -17.658, 17.638], [-13.122, -13.387, 17.581], [-12.115, -15.494, 17.668], [-11.12, -17.647, 17.493], [-10.108, -19.801, 17.645], [-9.104, -11.257, 17.747], [-14.675, -15.524, 17.499], [-13.66, -17.668, 17.65], [-12.592, -19.797, 17.652], [-11.605, -11.251, 17.494], [-15.124, -19.812, 17.492], [-14.181, -11.294, 17.68], [-7.796, -11.984, 19.712], [-10.343, -11.99, 19.68], [-9.277, -14.092, 19.682], [-8.265, -16.243, 19.676], [-12.818, -11.966, 19.639], [-11.814, -14.104, 19.672], [-10.836, -16.274, 19.705], [-9.81, -18.375, 19.648], [-8.754, -20.495, 19.666], [-14.338, -14.117, 19.634], [-13.348, -16.249, 19.649], [-12.295, -18.375, 19.65], [-11.303, -20.548, 19.654], [-14.847, -18.415, 19.654], [-13.826, -20.523, 19.66], [-7.487, -10.554, 21.721], [-10.008, -10.554, 21.721], [-8.994, -12.692, 21.721], [-7.981, -14.829, 21.721], [-12.53, -10.554, 21.721], [-11.516, -12.692, 21.721], [-10.502, -14.829, 21.721], [-9.488, -16.967, 21.721], [-8.474, -19.104, 21.721], [-14.037, -12.692, 21.721], [-13.023, -14.829, 21.721], [-12.009, -16.967, 21.721], [-10.995, -19.104, 21.721], [-14.53, -16.967, 21.721], [-13.516, -19.104, 21.721], [-7.816, -13.404, 23.777], [-10.337, -13.404, 23.777], [-9.323, -15.542, 23.777], [-8.31, -17.679, 23.777], [-12.859, -13.404, 23.777], [-11.845, -15.542, 23.777], [-10.831, -17.679, 23.777], [-9.817, -19.816, 23.777], [-8.83, -11.267, 23.777], [-14.366, -15.542, 23.777], [-13.352, -17.679, 23.777], [-12.338, -19.816, 23.777], [-11.351, -11.267, 23.777], [-14.859, -19.816, 23.777], [-13.873, -11.267, 23.777]]}, "run_times": ["search of a film's placings with PET-MAD (140 atoms): 115 s on 16 vCPUs (AMD EPYC).", "r²SCAN+rVV10 relaxation of a slab, 5 runs (60 to 140 atoms): 61 to 1,523 s each on 16 vCPUs (AMD EPYC, Intel Xeon).", "r²SCAN+rVV10 levels of a slab (140 atoms): 200 s on 16 vCPUs (AMD EPYC)."]}